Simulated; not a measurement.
{"formula": "Ba6Ti5OS15", "space_group": "C222_1", "property": "piezoelectric response", "method": {"name": "r²SCAN, from the Berry phases and stresses of strained cells, the Born charges and the vibrations at Γ, at 0 K", "program": "dft", "known_error": "In our tests of r²SCAN on three crystals like wurtzite, d₃₃ was 2 to 20% from the measured one, and a soft crystal's coefficients, or those whose electrons' and atoms' parts largely cancel, can be much further off."}, "notes": ["The coefficients are the independent ones of one domain, in Voigt's notation, with x along a and y in the plane of a and b. e is for a held strain, and d for a free crystal. Both change sign in the inverted crystal."], "caution": "Some of these results are doubtful; see the notes after them.", "values": {"largest_longitudinal_e_C_per_m2": null, "largest_longitudinal_d_pC_per_N": null, "largest_shear_d_pC_per_N": null, "size_of_hydrostatic_d_pC_per_N": null, "largest_longitudinal_g_mV_m_per_N": null, "largest_thickness_coupling_k2_percent": null, "largest_shear_thickness_coupling_k2_percent": null, "largest_clamped_film_e31f_C_per_m2": null, "largest_harvesting_figure_GPa": null, "e_C_per_m2": null, "d_pC_per_N": null}, "structure": {"cell": {"a": 6.742, "b": 15.74, "c": 23.926}, "sites": [["Ba", "8c", 0.1954, 0.1444, 0.0172], ["Ba", "8c", 0.2042, 0.3914, 0.836], ["Ba", "8c", 0.2179, 0.0986, 0.8223], ["Ti", "4a", 0.6715, 0, 0], ["Ti", "8c", 0.1915, 0.2431, 0.1955], ["Ti", "8c", 0.2346, 0.3713, 0.0948], ["O", "4b", 0, 0.2562, 0.25], ["S", "4b", 0, 0.7561, 0.25], ["S", "8c", 0.0253, 0.2615, 0.3837], ["S", "8c", 0.0469, 0.2365, 0.6096], ["S", "8c", 0.0509, 0.0139, 0.5726], ["S", "8c", 0.0497, 0.4832, 0.4264], ["S", "8c", 0.1986, 0.347, 0.994], ["S", "8c", 0.2082, 0.0993, 0.1966], ["S", "8c", 0.2125, 0.4118, 0.1911]], "relaxed_in": "r²SCAN", "starting_structure": "a calculated one from the Materials Project"}, "ground_state": {"method": "r²SCAN", "program": "dft", "energy_above_hull_meV_per_atom": 0, "magnetic_order": "none"}, "notes_on_the_results": {"notes": ["The numbers that follow are only as calculated, and are too unsure to count as results. A small error in the forces would change the coefficients e by more than a quarter, mostly through the vibration at 27 cm⁻¹. That vibration's kinetic energy is 34% Ba, 33% Ti and 27% S.", "Piezoelectric stress coefficients, with x along a and y in the plane of a and b: e₁₄ = 0.00, e₂₅ = −0.02 and e₃₆ = −0.37 C/m². Strain coefficients, for a free crystal, as calculated but too unsure to count: d₁₄ = −0.1, d₂₅ = −1.0 and d₃₆ = −18.1 pC/N.", "Elastic constants, with the atoms free and no field: C₁₁ = 92.6, C₁₂ = 31.6, C₁₃ = 26.6, C₂₂ = 99.7, C₂₃ = 37.3, C₃₃ = 81.5, C₄₄ = 36.4, C₅₅ = 22.1 and C₆₆ = 20.4 GPa.", "The longitudinal e is largest in size along (x, y, z) = (0.58, 0.58, 0.58), at −0.15 C/m². Of that, +0.03 comes from the electrons with the atoms held, and −0.18 from the atoms' shifts, to which the vibration at 27 cm⁻¹ (34% Ba, 33% Ti and 27% S, by kinetic energy) gives −0.13.", "A plate's most nearly longitudinal thickness vibration has a coupling k² of up to 0.1%, with the plate's normal along (x, y, z) = (0.66, 0.56, 0.50). Along it, the static permittivity with the cell held is 40.4, and the stiffness against stretching is 85 GPa. A shear thickness vibration's k² is up to 0.4%, with the normal along (x, y, z) = (0.00, 0.80, 0.59). Its motion is along (x, y, z) = (1.00, 0.00, 0.00), with an e of 0.19 C/m² in size and a stiffness at zero field of 21.0 GPa. The static permittivity along that normal is 47.0.", "A clamped film's transverse coefficient e₃₁,f is too unsure to count as a result, since a small error in the forces would change it by more than a quarter.", "The strain coefficients d are too unsure to count one by one, since together they would change by more than a quarter with C₁₁, C₂₂, … C₆₆ each 1 GPa stiffer and the vibrations stiffer by their likely error. Most of that change comes from the vibrations, the lowest of which is at 27 cm⁻¹. So stiffened, the largest longitudinal d would be 2.2 pC/N and the largest shear coefficient would be 10.9 pC/N. A plate's largest voltage coefficient g is less sensitive, and is 10.2 mV m/N in size, with the field along (x, y, z) = (0.64, 0.64, 0.42). The crystal isn't polar, so an equal pressure on all sides gives no polarisation.", "Those oversensitive figures came out as follows: e₃₁,f 0.38 C/m², e₃₁,f²/ε 0.3 GPa, the largest longitudinal d 3.7 pC/N and the largest shear coefficient 18.1 pC/N.", "The remaining notes are on the crystal's structure and ground state.", "At its size, the gap in r²SCAN is typically 20 to 40% too narrow, by our tests, and can be under half the real one."]}, "run_times": {"this_property": ["r²SCAN DFPT Γ-point phonons, permittivity and Born charges with their ground state (54 atoms, 24 k-points, further k-points of its own for the field's response): 27 s on one H100 GPU.", "r²SCAN DFPT Γ-point phonons with their ground state (54 atoms, 96 k-points): 51 min on 16 vCPUs (AMD EPYC).", "r²SCAN single point with Berry-phase polarisation, 7 runs (54 atoms, 98 k-points): 63 s to 4.9 min each on 16 vCPUs, summing to 21 min.", "Together these used 19 vCPU-hours and 27 s of an H100."]}}